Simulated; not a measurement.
{"formula": "HfV2", "space_group": "Fd-3m", "property": "relaxed structure and ground state", "method": {"name": "PBEsol", "program": "VASP 6.6.1", "in_general": "The crystal is relaxed with density functional theory in VASP, a plane-wave PAW code, using PBEsol, a GGA functional, with spin. DFT starts from a learned potential's guess (PET-MAD or PET-OMat) where that lies near the starting structure, and from the starting structure too where the guess goes far. A few collinear magnetic orders are tried wherever a moment survives, and the relaxation keeps the starting symmetry unless such an order lowers it. All this is at 0 K, for perfectly ordered crystals, without zero-point energy, spin–orbit coupling, a Hubbard U or long-range dispersion forces. VASP gives the energies, forces and stresses, and our own optimiser moves the atoms and the cell, with the stress corrected for the finite cutoff."}, "structure": {"origin_choice": 2, "cell": {"a": 7.22}, "sites": [["Hf", "8a", 0.125, 0.125, 0.125], ["V", "16d", 0.5, 0.5, 0.5]], "relaxed_in": "PBEsol", "starting_structure": "a measured one from the Crystallography Open Database", "before_relaxation": {"space_group": "Fd-3m", "origin_choice": 2, "cell": {"a": 7.387}, "sites": [["Hf", "8a", 0.125, 0.125, 0.125], ["V", "16d", 0.5, 0.5, 0.5]]}}, "values": {"volume_Å3_per_atom": 15.68, "density_g_per_cm3": 9.9, "formation_energy_eV_per_atom": 0.034, "band_gap_eV": 0.0, "magnetic_order": "none"}, "measured": ["Measured at an unlisted temperature: a = 7.387 Å (Rapp and Benediktsson, Physics Letters A 74, 449, 1979; COD 1538991). The relaxed volume is 6.6% smaller."], "notes_on_the_results": {"notes": ["Relaxed HfV₂: space group Fd-3m, 6 atoms in the primitive cell, 15.68 Å³ per atom, 9.90 g/cm³", "Neighbours: Hf has 12 V at 2.99 Å and 4 Hf at 3.13 Å. V has 6 V at 2.55 Å and 6 Hf at 2.99 Å [icosahedron].", "Formation energy: 0.034 eV per atom, from hcp Hf (space group P6_3/mmc) and bcc V (space group Im-3m).", "Magnetism: no moments. No lower state came from starting with parallel or opposed spins. The first, coarse run had moments, which died in the relaxation.", "Band gap (PBEsol): none, so it is a metal. The density of states at the Fermi level, averaged over about 0.1 eV, is 2.18 per eV per atom."]}, "run_times": {"this_calculation": ["VASP, PBEsol single point, 8 runs: from 16 s (6 atoms, 6×6×6 k-mesh, light settings) to 4.3 min (12 atoms, 108 k-points, spin-polarised, light settings) on 16 vCPUs, summing to 13 min.", "The learned potential PET-OMat, finite-difference Hessian to precondition DFT's relaxation, 2 runs (6 atoms): 10 to 11 s each on 4 vCPUs (AMD EPYC).", "VASP, PBEsol relaxation, 2 runs (6 atoms, 6×6×6 k-mesh, spin-polarised, 3 steps): 1.7 to 4.7 min each on 16 vCPUs (Intel Xeon).", "VASP, PBEsol single point with band energies (6 atoms, 8×8×8 k-mesh, bands at 68 k-points): 61 s on 16 vCPUs (AMD EPYC).", "Together these used 5.6 vCPU-hours."]}}